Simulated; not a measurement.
{"formula": "LaCuO3", "space_group": "Pbcm", "property": "band gap under pressure", "method": {"name": "r²SCAN, from cells of slightly less and more volume with the shape and atoms relaxed, at 0 K", "program": "dft", "known_error": "In our tests of r²SCAN on nine mostly stiff crystals without moments, the gap's dE/d ln V was on average 1.0 eV from the measured one and its dE/dP 7 meV per GPa, though a soft crystal's error per GPa can be many times that."}, "notes": ["The remaining notes are on the crystal's structure and ground state.", "In our tests on oxides and fluorides of Cu or Ag that is beyond divalent, the gap in r²SCAN was typically 45 to 65% narrower than HSE06's, which may itself be too wide."], "caution": "Some of these results are doubtful; see the notes after them.", "structure": {"cell": {"a": 4.028, "b": 12.725, "c": 5.422}, "sites": [["La", "4d", 0.2406, 0.0858, 0.25], ["Cu", "4d", 0.4008, 0.826, 0.25], ["O", "4c", 0.3856, 0.25, 0], ["O", "8e", 0.2464, 0.5848, 0.5175]], "relaxed_in": "r²SCAN", "starting_structure": "a calculated one from the Alexandria database"}, "values": {"gap_slope_with_pressure_meV_per_GPa": 7.1, "gap_slope_with_log_volume_eV": -0.87, "least_direct_gap_slope_with_log_volume_eV": -0.89, "hydrostatic_bulk_modulus_GPa": 124}, "ground_state": {"method": "r²SCAN", "program": "dft", "energy_above_hull_meV_per_atom": 23, "band_gap_eV": 1.2, "magnetic_order": "none"}, "notes_on_the_results": {"notes": ["With 2% less and more volume (steps of 0.02 in ln V), and the shape and atoms relaxed, the pressure changes by +2.58 and −2.38 GPa, which is a bulk modulus of 124 GPa. Each 1% of volume changes a by 0.50%, b by 0.33% and c by 0.18%.", "The r²SCAN gap changes by +18 meV when squeezed and by −17 meV when stretched, so dE/d ln V is −0.87 eV and dE/dP is 7.1 meV per GPa.", "The least direct gap changes by +18 meV when squeezed and by −18 meV when stretched, so its dE/d ln V is −0.89 eV and its dE/dP is 7.2 meV per GPa.", "A slope of under 1 eV in the volume is within the method's error, so even its sign is unsure.", "The remaining notes are on the crystal's structure and ground state.", "The crystal lies 23 meV per atom above another structure of this formula, a measured one (COD 1551940) in space group R-3c."]}, "run_times": {"this_property": ["r²SCAN relaxation in a fixed cell, 6 runs (20 atoms, 140 k-points): from 14 s (2 steps) to 19 s (4 steps) on 16 vCPUs (AMD EPYC), summing to 1.7 min.", "r²SCAN single point with band energies, 3 runs (20 atoms, 40 k-points): from 5 s to 9 s (both of those: bands at 36 k-points) on 16 vCPUs (AMD EPYC), summing to 22 s.", "Together these used 33 vCPU-minutes."]}}